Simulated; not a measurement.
{"formula": "Ba2ZnF6", "space_group": "I4/mmm", "property": "point defect", "of": {"defect": "K on Ba's site"}, "method": {"name": "r²SCAN supercell at one k-point, searched from several starting structures in PBEsol, corrected for its size, and set against HSE06's band edges", "program": "VASP 6.6.1, with our DFT code for the band edges and the permittivity, and pydefect 0.10.1 for the correction", "known_error": "Twenty-four acceptors' levels were 0.26 eV from measured ones on average, and mostly too deep; formation energies were 0.5 eV off for Schottky and Frenkel pairs, nearly all in halides, and a like calculation of neutral oxygen vacancies was 0.8 eV off."}, "notes": ["Charges from +1 to −1 were calculated, in a supercell of 81 atoms whose images lie 11.8 Å apart. There, at one mean-value k-point, away from Γ, VASP relaxed nine defect structures with PBEsol, and then, with r²SCAN, the best at each charge that the defect held. A relaxation stops, often at its first step in the second functional, once it is predicted to gain under 4 meV more in the first or 8 meV in the second, and that gain is counted. One that runs out of steps may have up to 50 meV left. The size correction (after Kumagai and Oba) uses a static permittivity of 14.6 to 15.9 by axis.", "Only the nearest neighbours are listed, so longer bonds may be left out.", "The remaining notes are on the crystal's structure and ground state.", "The gap of a halide in r²SCAN is typically 25 to 35% too narrow, by our tests."], "caution": "Some of these results are doubtful; see the notes after them.", "structure": {"cell": {"a": 4.122, "c": 15.965}, "sites": [["Ba", "4e", 0, 0, 0.3496], ["Zn", "2a", 0, 0, 0], ["F", "4c", 0, 0.5, 0], ["F", "4d", 0, 0.5, 0.25], ["F", "4e", 0, 0, 0.1212]], "relaxed_in": "r²SCAN", "starting_structure": "a calculated one from the Materials Project"}, "values": {"stable_charges": null, "transition_levels": null, "formation_energy_with_fermi_level_at_valence_band_top_eV": null, "formation_energy_with_fermi_level_in_mid_gap_eV": null}, "ground_state": {"method": "r²SCAN", "program": "our DFT code", "energy_above_hull_meV_per_atom": 4, "magnetic_order": "none"}, "notes_on_the_results": {"notes": ["The band edges are HSE06's, by our DFT code, 7.3 eV apart. Aligned by the mean electrostatic potential, HSE06's valence-band top lies 1.30 eV below r²SCAN's, and its conduction-band bottom 0.38 eV above r²SCAN's, whose gap is 5.65 eV with the supercell's settings. Unless it is said below, a deep level stays put while those edges move, so its depth changes by that edge's shift.", "The defect's levels aren't settled, since at a charge of +1 a run didn't finish or didn't settle.", "The study goes on without counting those runs of the defect, so none of the numbers below is settled. That leaves no calculated state at a charge of +1, though one there may be stable. It may lie far lower, so any formation energy below may be far too high, and any charge beyond those that were calculated is a guess. As the Fermi level rises through the gap, the defect's charge goes from 0 to −1. (0/−1) lies 1.46 eV above the valence-band top and 5.87 eV below the conduction-band bottom: its hole traps itself on a single Zn (one with 6 F neighbours). That comes from the closed shell's own orbital, counted from the band edge, which avoids the self-interaction that spreads such a carrier. This level moves with that edge, so HSE06's shift is no part of its depth.", "At a charge of −1, it has 12 F at 2.64 to 3.36 Å, where Ba had 12 F at 2.60 to 3.16 Å. At a charge of 0 the defect has the trapped hole. 56% of its orbital is on one Zn, with 38% in all on four F nearby. The Zn's 6 bonds to F, of 1.93 to 2.08 Å, shorten by between 0.03 and 0.17 Å.", "Formation energy, not settled: −1.42 eV with the Fermi level in mid-gap (0.79 eV at the valence-band top and −5.08 eV at the conduction-band bottom), under the conditions of growth that favour the defect most, with chemical potentials, counted from the elements at 0 K, of −5.18 eV for K and −10.37 eV for Ba, in equilibrium with F₂ gas at 1000 K and 1 bar, solid BaF₂ from the Materials Project, solid Ba₆Zn₇F₂₆ from the Materials Project and solid KZnF₃ from the Materials Project. Where the energy is below zero, the defect would form until it had moved the Fermi level. These energies put the crystal 4 meV per atom above its competing phases of other formulas, which is within the functional's error, so it is taken as level with them, which narrows the chemical potentials' range or fixes them.", "At a charge of 0 the defect can capture an electron from the conduction-band bottom, which frees 5.87 eV. Its luminescence isn't settled, since its levels aren't, so these numbers are only for information. The atoms then move, by 3.2 amu^½ Å in mass-weighted distance, and give 1.51 eV to phonons, so the emission peaks at 4.37 eV. Of that relaxation, 0.55 eV is the correction for the cell's size, mostly for the ions' polarisation beyond it. The motion and its forces are only those within the cell. By the forces that set off that motion, the phonons' mean energy is 61 meV, and so the Huang–Rhys factor is 25. That makes the band 0.71 eV wide at half its height in the cold, and 0.78 eV at 300 K. The two states' parabolas cross 3.2 eV up, which is the classical barrier to capture without light. Any error in HSE06's gap passes into these energies.", "At a charge of +1 at least one starting structure didn't settle, or rearranged the whole cell, and is left out.", "Another form of this crystal is 5 meV per atom lower, so this one may be unstable to a distortion that this supercell can't hold."]}, "run_times": {"this_property": ["Our DFT code, r²SCAN single point (9 atoms, 64 k-points): 5 s on 4 vCPUs (AMD EPYC).", "Our DFT code, HSE06 single point with band energies (9 atoms, 75 k-points, bands at 1 k-point): 26 s on 16 vCPUs (AMD EPYC).", "Our DFT code, r²SCAN single point with band energies (9 atoms, 147 k-points, bands at 4 k-points): 6 s on 4 vCPUs (AMD EPYC).", "Our DFT code, r²SCAN DFPT Γ-point phonons, permittivity and Born charges with their ground state (9 atoms, 64 k-points, further k-points of its own for the field's response): 30 s on 4 vCPUs (AMD EPYC).", "pydefect, finite-size charge corrections, 19 runs: 2 to 4 s each on 4 vCPUs (AMD EPYC), summing to 51 s.", "Its runs, timed or not, include those on the perfect crystal, and any on an element, but not those behind its hull of competing phases."]}}